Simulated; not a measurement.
{"material": "amorphous Al₄₃Sc₂₉Hf₂₈ oxide", "family": "amorphous high-κ oxides", "design": {"base": "Al", "second": "Sc", "second_percent": 29, "third": "Hf", "third_percent": 28, "fourth": null, "fourth_percent": 0, "nitrogen": 0}, "nominal_atomic_percent": {"Al": 16.29, "Hf": 10.61, "O": 62.12, "Sc": 10.98}, "method": "One cell of this glass, which learned potentials quenched from the melt and DFT then relaxed. One cell's values scatter about the glass's. Springs kept the hot anions from pairing. So fast a quench leaves more disorder than a real glass has, and the composition may really crystallise or unmix. VASP then calculated the cells in r²SCAN+rVV10 at one k-point, without spin. A cell counts as relaxed if no force is over 0.15 eV/Å. A learned potential proposes how the ions follow a strain or a field, and directions in which it slides are pinned. That can leave one cell's modulus a fifth too high. The moduli are Voigt's averages, an upper bound. Neighbours are counted within 1.32 times the cation's usual distance to its three nearest anions, and their means are over the cations. The mean bond length averages each kind of bond's median. The formation energy is from the elements' crystals and molecules, whose runs had their own cutoff and k-meshes, with no correction. The electrons' responses are plain r²SCAN's. The spectrum is of independent electrons on a finer mesh, with the empty bands raised by HSE06's shift. Tauc's line is fitted where α is 30,000 to 200,000 per cm, and no gap is given where it ends well below the cells' lowest transitions. The index is at 633 nm, from ε∞ in a finite field, with that spectrum's dispersion.", "check_against_measurements": {"summary": "Against measurements on dense films and bulk glasses of oxides and oxynitrides, this method's mean error, and its root-mean-square error in a change, were: density 1% low and 5% (45 cases); Young's modulus 18% low and 21% (29 cases); index 1% high and 3% (34 cases); dielectric constant κ 3% low and 37% (76 cases); Tauc gap 13% low and 23% (31 cases, and 1 with no value). Over amorphous materials of all sorts, they were 1% high and 2% for 50 bond lengths, and 1% high and 13% for 53 coordination numbers. No formation energy or thermal conductivity was compared.", "properties": {"density": {"bar": "met", "least_change_taken_as_resolved": "12%"}, "Young's modulus": {"bar": "missed, with an error in a change of 21% (23% among films), against a bar of 11% and 64% for predicting no change", "least_change_taken_as_resolved": "26%"}, "refractive index": {"bar": "missed, with an error in a change of 4.1% among films, against a bar of 3.5% and 19% for predicting no change", "least_change_taken_as_resolved": "7%"}, "dielectric constant κ": {"bar": "missed, with an error in a change of 37% (45% among films), against a bar of 15% and 90% for predicting no change", "least_change_taken_as_resolved": "57%"}, "Tauc gap": {"bar": "missed, with an error in a change of 23%, against a bar of 9% and 39% for predicting no change", "least_change_taken_as_resolved": "26%"}, "mean bond length": {"bar": "missed, with an error in a change of 2.7% among films, against a bar of 2% and 22% for predicting no change", "least_change_taken_as_resolved": "4%"}, "mean coordination number": {"bar": "missed, with an error in a change of 13% (15% among films), against a bar of 10% and 69% for predicting no change", "least_change_taken_as_resolved": "17%"}}}, "atoms_in_the_cell": {"Al": 17, "Hf": 11, "O": 64, "Sc": 11}, "density_g_per_cm3": 5.509, "youngs_modulus_gpa": 145.714, "mean_coordination": 5.487, "mean_bond_length_angstrom": 2.003, "formation_energy_ev_per_atom": -3.52, "static_dielectric_constant": 13.884, "refractive_index": 1.937, "tauc_gap_ev": 5.699, "bulk_modulus_gpa": 115.633, "shear_modulus_gpa": 56.479, "electronic_dielectric_constant": 3.658, "hse06_gap_between_levels_at_gamma_ev": 5.682, "failures": [], "structure_from_the_learned_potential": {"cubic_cell_side_angstrom": 10.585, "positions_angstrom": {"Al": [[6.215, 3.087, 2.974], [8.123, 4.589, 7.713], [10.414, 6.184, 6.37], [6.17, 0.47, 9.199], [7.568, 9.234, 3.617], [5.519, 3.574, 9.021], [1.488, 1.712, 4.257], [3.757, 9.84, 0.391], [3.868, 1.927, 7.502], [8.674, 2.649, 10.023], [2.017, 1.039, 1.919], [8.832, 9.927, 6.14], [6.247, 9.18, 6.77], [8.535, 6.727, 3.311], [7.607, 6.875, 5.873], [5.304, 5.79, 6.87], [5.643, 1.022, 5.264]], "Hf": [[9.073, 1.09, 2.28], [0.04, 5.454, 9.713], [4.299, 6.438, 10.22], [7.637, 7.643, 9.012], [9.334, 10.403, 9.192], [3.898, 9.612, 3.932], [8.313, 1.991, 5.303], [0.041, 2.774, 7.352], [10.372, 4.095, 2.471], [1.64, 8.07, 9.086], [2.118, 5.1, 4.608]], "O": [[7.712, 10.073, 2.033], [9.233, 2.783, 3.738], [3.686, 7.553, 3.954], [4.828, 2.295, 2.244], [9.296, 8.325, 3.146], [5.397, 1.854, 8.466], [4.095, 1.267, 5.927], [0.498, 1.047, 2.896], [0.884, 5.874, 3.184], [1.197, 8.543, 2.283], [2.606, 8.812, 7.55], [9.361, 0.993, 6.892], [6.219, 5.85, 5.29], [7.114, 3.606, 10.099], [10.271, 1.733, 9.2], [0.559, 9.716, 8.706], [1.23, 3.745, 8.816], [4.636, 4.392, 10.351], [3.562, 5.68, 6.034], [1.08, 1.663, 5.931], [3.314, 8.318, 10.271], [0.824, 4.555, 6.337], [7.606, 8.675, 5.42], [3.659, 6.114, 1.531], [1.307, 3.414, 3.797], [0.343, 7.458, 0.057], [4.79, 9.045, 5.795], [9.981, 0.121, 0.682], [6.909, 7.467, 3.205], [2.198, 2.64, 1.14], [9.319, 3.949, 8.843], [8.85, 3.542, 6.473], [5.826, 10.48, 3.883], [6.892, 0.383, 6.337], [8.685, 6.215, 7.28], [3.922, 3.654, 7.832], [4.227, 6.367, 8.198], [7.779, 1.109, 9.63], [6.444, 7.342, 7.232], [8.636, 0.196, 4.319], [7.297, 2.014, 2.113], [9.521, 2.84, 1.025], [2.199, 9.434, 5.048], [4.334, 9.57, 2.0], [8.547, 9.134, 7.759], [6.442, 2.538, 4.695], [2.231, 6.052, 9.732], [6.136, 9.455, 8.531], [10.433, 9.303, 5.83], [8.673, 6.114, 9.963], [8.558, 8.847, 10.271], [3.753, 4.606, 3.598], [6.264, 6.845, 10.381], [6.132, 4.726, 2.351], [1.265, 6.906, 5.491], [9.132, 6.379, 4.946], [2.864, 0.852, 3.465], [8.809, 5.416, 2.208], [2.413, 1.229, 8.195], [0.695, 4.919, 0.882], [6.379, 4.611, 7.778], [5.142, 0.252, 10.58], [0.59, 6.595, 7.999], [2.282, 0.192, 0.418]], "Sc": [[7.275, 5.234, 0.695], [0.606, 8.355, 4.214], [3.199, 7.758, 6.018], [5.152, 6.201, 3.511], [2.556, 5.062, 7.886], [1.408, 10.288, 6.802], [9.938, 8.811, 1.248], [5.906, 0.507, 1.848], [3.779, 3.872, 1.642], [1.602, 1.879, 9.881], [1.725, 6.745, 1.525]]}}, "structure_relaxed_by_dft": {"cubic_cell_side_angstrom": 10.591, "positions_angstrom": {"Al": [[6.217, 3.093, 2.963], [8.125, 4.588, 7.743], [10.419, 6.193, 6.388], [6.168, 0.47, 9.215], [7.588, 9.233, 3.613], [5.515, 3.575, 9.021], [1.491, 1.721, 4.256], [3.762, 9.825, 0.401], [3.857, 1.928, 7.512], [8.686, 2.657, 10.016], [1.997, 1.004, 1.919], [8.832, 9.938, 6.128], [6.259, 9.183, 6.775], [8.55, 6.728, 3.313], [7.608, 6.88, 5.878], [5.305, 5.783, 6.865], [5.643, 1.03, 5.262]], "Hf": [[9.075, 1.1, 2.276], [0.068, 5.451, 9.733], [4.297, 6.432, 10.218], [7.65, 7.641, 9.012], [9.329, 10.412, 9.178], [3.892, 9.611, 3.94], [8.313, 1.994, 5.304], [0.044, 2.773, 7.354], [10.395, 4.096, 2.467], [1.628, 8.086, 9.103], [2.121, 5.118, 4.613]], "O": [[7.732, 10.076, 2.028], [9.242, 2.789, 3.74], [3.67, 7.542, 3.963], [4.827, 2.304, 2.23], [9.309, 8.328, 3.148], [5.378, 1.847, 8.489], [4.097, 1.278, 5.933], [0.489, 1.056, 2.906], [0.883, 5.904, 3.199], [1.208, 8.583, 2.296], [2.6, 8.812, 7.563], [9.381, 0.978, 6.893], [6.216, 5.865, 5.285], [7.122, 3.625, 10.074], [10.253, 1.741, 9.198], [0.558, 9.737, 8.709], [1.235, 3.747, 8.839], [4.618, 4.385, 10.347], [3.568, 5.667, 6.036], [1.083, 1.672, 5.93], [3.316, 8.304, 10.282], [0.808, 4.56, 6.352], [7.605, 8.679, 5.416], [3.675, 6.118, 1.533], [1.321, 3.426, 3.804], [0.355, 7.463, 0.08], [4.797, 9.057, 5.798], [9.999, 0.138, 0.672], [6.925, 7.472, 3.192], [2.17, 2.616, 1.146], [9.346, 3.966, 8.858], [8.841, 3.525, 6.505], [5.822, 10.49, 3.882], [6.908, 0.391, 6.323], [8.682, 6.212, 7.287], [3.922, 3.653, 7.844], [4.224, 6.38, 8.188], [7.776, 1.117, 9.636], [6.448, 7.345, 7.238], [8.642, 0.193, 4.315], [7.298, 2.019, 2.105], [9.522, 2.857, 1.02], [2.202, 9.426, 5.066], [4.341, 9.547, 2.008], [8.545, 9.135, 7.744], [6.445, 2.536, 4.675], [2.234, 6.058, 9.728], [6.142, 9.466, 8.533], [10.432, 9.296, 5.831], [8.695, 6.122, 9.972], [8.579, 8.85, 10.263], [3.756, 4.613, 3.591], [6.269, 6.829, 10.358], [6.153, 4.733, 2.345], [1.272, 6.908, 5.521], [9.142, 6.39, 4.955], [2.858, 0.84, 3.461], [8.841, 5.425, 2.205], [2.385, 1.245, 8.195], [0.74, 4.932, 0.901], [6.375, 4.611, 7.779], [5.145, 0.233, 0.007], [0.573, 6.61, 8.023], [2.288, 0.17, 0.415]], "Sc": [[7.3, 5.247, 0.685], [0.612, 8.349, 4.225], [3.22, 7.758, 6.044], [5.149, 6.204, 3.487], [2.557, 5.059, 7.892], [1.401, 10.285, 6.798], [9.94, 8.828, 1.247], [5.909, 0.502, 1.856], [3.749, 3.865, 1.641], [1.569, 1.866, 9.895], [1.741, 6.776, 1.545]]}}, "run_times": ["melt and quench on the learned potential PET-MAD-S 1.6 (with VASP's single points, to correct its pressure), 6 runs (98 to 103 atoms): 6,116 to 10,723 s each on 4 vCPUs (AMD EPYC).", "r²SCAN+rVV10 relaxation in VASP, 6 runs (98 to 103 atoms): 355 to 1,114 s each on 16 vCPUs (AMD EPYC, Intel Xeon).", "r²SCAN response to a field in VASP, 4 runs (103 atoms): 1,200 to 1,422 s each on 16 vCPUs (AMD EPYC, Intel Xeon).", "r²SCAN+rVV10 force constants in VASP, 4 runs (103 atoms): 519 to 1,603 s each on 16 vCPUs (AMD EPYC, Intel Xeon).", "r²SCAN+rVV10 elastic constants in VASP, 6 runs (98 to 103 atoms): 1,021 to 2,750 s each on 16 vCPUs (AMD EPYC, Intel Xeon).", "HSE06 levels in VASP, 4 runs (103 atoms): 141 to 280 s each on 16 vCPUs (AMD EPYC, Intel Xeon).", "r²SCAN optical spectrum in VASP, 4 runs (103 atoms): 685 to 871 s each on 16 vCPUs (AMD EPYC, Intel Xeon)."]}